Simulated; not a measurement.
{"material": "amorphous SiO₂/largely crystalline HfO₂ with an oxide layer of 75% Dy and 25% Ce", "family": "dipole layers between amorphous silica and largely crystalline hafnia", "design": {"dopant": "Ce", "codopant": "Dy", "share": 75}, "added_cations_1e14_per_cm2": {"Ce": 1.81, "Dy": 5.44}, "method": "Learned potentials made this structure. NEP89 quenched the two films, and PET-MAD relaxed them, and then, with every mass set to 25 u, melted the middle of the stack at 5000 K, held it at 3200 K for 4.5 ps, cooled it to 1400 K in 9 ps and then to 100 K, and relaxed it. r²SCAN in our DFT code at 500 eV (PAW, Γ point, dipole correction) then relaxed it for up to 12 steps, towards 0.12 eV/Å. Atoms tagged 0 stayed where the potentials put them, and those tagged 2 moved as one body. The undoped stacks' and crystalline oxides' values were calculated beforehand in our DFT code, with the same PAW files. A threshold shift is the vacuum step of a blank, which is the same stack with a layer of HfO₂, less this stack's. The learned potential is poor for open 4f shells, so it melted Y in place of Dy, and only the DFT relaxation tells the two apart. There Dy is trivalent, with its 4f electrons held in the core, so their levels are left out of the gap.", "check_against_measurements": "This method missed its check: for six elements, differences between mean shifts were 0.32 V off, where 0.25 was allowed and predicting no change gives 0.44. That supports a large change's direction, and not its size. The other quantities are unchecked. No measured shift was compared for Ce. Measured with Dy alone, in other stacks: about −0.25 V from a 1 nm cap, of which an unknown share reached the interface (Van Elshocht et al., Journal of Vacuum Science and Technology B 27, 209, 2009).", "limits": "There is no silicon channel, gate metal or fixed charge, and the layer was put at the interface by hand. The potentials have no explicit long-range electrostatics. PET-MAD's energies favour large dipoles more than r²SCAN's do, so it probably exaggerates differences between layers. The slab's free faces can set its gap. The melt's height is fixed by an assumed volume for each oxide, which the added thickness mostly repeats.", "note": "This is one small glass. Its step scatters from glass to glass by 0.6 to 1.2 V, depending on the layer, so only the mean of many is a prediction. A state's shares are as our DFT code divides it among the atoms, and another division would give other shares.", "caution": "Some of these results are doubtful; see the notes after them.", "zero_of_the_shifts": "The blank only adds HfO₂ to HfO₂, which should shift nothing, yet its vacuum step lies 0.26 ± 0.05 V from that of the stack with no layer, for an unknown cause. So the zero of these shifts is unsure by about that much, and those from the blank were mostly more negative than the measured ones.", "threshold_shift_of_all_cells_V": {"mean": -0.515, "standard_error": 0.065, "cells": 123, "mean_from_the_stack_with_no_layer": -0.246}, "r2SCAN": {"vacuum_step_hafnia_less_silica_eV": -0.138, "slab_gap_eV": 1.422, "highest_filled_state_shares": {"Si": 0.0, "O": 0.96, "Hf": 0.03, "Dy": 0.01, "Ce": 0.0}, "lowest_empty_state_shares": {"Si": 0.0, "O": 0.04, "Hf": 0.0, "Dy": 0.0, "Ce": 0.96}, "threshold_shift_V": -0.824, "largest_force_left_eV_per_angstrom": 0.391, "dopants": {"Ce": {"effective_coordination_number": 4.17, "oxygen_bond_angstrom": 2.214, "share_of_its_oxygens_on_Si": 0.5, "share_of_its_oxygens_on_Hf": 0.5}, "Dy": {"effective_coordination_number": 5.48, "oxygen_bond_angstrom": 2.269, "share_of_its_oxygens_on_Si": 0.34, "share_of_its_oxygens_on_Hf": 0.62}}, "Si_O_Si_bridges": 43, "oxygens_on_one_Si": 10, "O_O_bonds": 0}, "structure_from_the_learned_potentials": {"cell_angstrom": [10.5, 10.5, 29.0], "elements": "Si O Si O O Si Si O Si O O O O Si O Si O O O O Si O Si O O Si Si Si O O O O Si O O Si O O O Si O O O Si O Si O O O O O O O Si Si O O O O O O O Si Si Si O Si O O Si O O Hf Hf Hf Hf Hf O O O Hf Hf O Hf Hf O O O O O O Hf O O O O O O Hf Hf O Hf O O O O O O Hf O O O Hf O Hf O Hf Hf O O O O O Hf O Hf O O O O O Hf Hf O Hf Hf O O O O O O O O Dy O Dy O Dy O O O O O Ce O O Dy O Ce O Dy Dy O O", "tags": "111100101001000000000101111000010101001010100010101100110001111111110011222122222111221121121212111112121112121222121121221212121221122121112122111111111111111111111", "positions_angstrom": [[7.036, 4.794, 9.112], [3.134, 1.497, 12.827], [2.803, 8.032, 13.053], [1.248, 7.836, 12.586], [0.617, 8.298, 5.771], [5.634, 7.336, 8.451], [4.08, 3.893, 10.157], [6.863, 6.361, 8.901], [8.072, 6.33, 11.491], [8.092, 10.269, 7.847], [0.619, 5.64, 5.906], [4.88, 8.052, 9.647], [3.835, 1.949, 5.28], [0.667, 4.243, 6.737], [4.625, 6.351, 7.625], [8.202, 0.136, 6.253], [4.425, 3.103, 7.522], [7.179, 9.641, 5.441], [0.771, 4.534, 8.335], [8.822, 2.155, 8.481], [4.677, 1.736, 8.36], [5.721, 4.148, 9.826], [8.435, 2.931, 7.114], [3.663, 7.666, 11.752], [5.491, 0.109, 13.319], [2.629, 6.888, 15.739], [4.046, 0.176, 12.679], [1.352, 7.004, 6.367], [7.817, 1.752, 6.13], [5.42, 7.312, 5.279], [9.778, 3.491, 6.414], [6.48, 6.189, 18.003], [3.579, 0.453, 5.924], [9.782, 4.532, 14.959], [2.006, 3.444, 6.304], [3.714, 8.731, 10.509], [9.753, 10.49, 5.772], [1.272, 7.04, 8.0], [4.077, 4.05, 11.758], [5.799, 8.831, 5.845], [2.287, 8.856, 9.756], [2.869, 7.014, 5.818], [0.905, 0.415, 10.608], [7.788, 0.97, 8.896], [6.238, 1.427, 8.684], [0.658, 9.84, 6.268], [8.043, 4.966, 10.434], [2.009, 0.063, 5.714], [1.153, 6.137, 10.49], [0.725, 9.852, 7.878], [7.961, 0.162, 10.297], [9.056, 9.803, 12.409], [3.978, 0.544, 7.502], [3.627, 3.347, 6.126], [0.667, 6.441, 11.972], [2.913, 9.616, 13.37], [5.976, 8.555, 7.438], [4.214, 4.76, 5.527], [7.401, 4.099, 7.637], [3.306, 7.114, 14.279], [7.792, 7.883, 10.99], [3.943, 2.294, 9.735], [0.39, 5.614, 14.586], [1.648, 5.718, 9.029], [8.72, 9.293, 10.917], [3.532, 6.634, 17.028], [0.869, 9.691, 9.533], [1.122, 5.33, 13.101], [4.566, 9.791, 5.363], [4.319, 6.324, 6.023], [10.01, 8.864, 9.996], [3.096, 4.964, 9.364], [6.792, 4.444, 22.189], [9.38, 2.691, 23.288], [4.129, 9.693, 23.28], [7.806, 4.418, 18.24], [9.382, 9.69, 23.285], [8.233, 0.944, 23.713], [5.383, 6.192, 21.704], [2.662, 6.193, 21.9], [1.546, 4.444, 22.192], [5.275, 6.162, 19.598], [6.362, 2.762, 18.007], [0.105, 2.657, 19.483], [9.379, 6.189, 23.287], [5.423, 4.446, 23.664], [9.258, 7.962, 19.53], [1.259, 4.4, 20.028], [0.173, 7.946, 23.654], [4.157, 4.453, 19.165], [9.059, 2.706, 17.687], [1.546, 7.944, 22.184], [8.934, 6.093, 17.665], [8.232, 4.444, 23.716], [6.526, 1.073, 19.977], [0.172, 4.439, 23.661], [1.212, 6.267, 18.137], [1.169, 0.929, 20.106], [7.718, 7.944, 18.187], [2.724, 0.829, 17.55], [3.883, 1.308, 19.276], [6.795, 7.939, 22.185], [6.566, 7.847, 19.998], [2.659, 2.696, 21.904], [6.688, 9.706, 18.073], [7.626, 7.979, 16.042], [7.291, 4.239, 16.063], [0.134, 2.686, 21.706], [5.175, 2.707, 19.664], [7.913, 6.19, 21.894], [3.926, 7.615, 19.615], [5.38, 2.702, 21.704], [6.796, 0.944, 22.186], [2.659, 9.694, 21.892], [10.342, 9.803, 19.616], [5.422, 0.945, 23.652], [7.727, 0.953, 18.122], [2.41, 7.986, 18.355], [8.233, 7.936, 23.713], [1.143, 9.694, 18.094], [7.908, 2.695, 21.899], [2.982, 7.947, 23.711], [7.309, 1.312, 15.984], [4.13, 2.695, 23.29], [1.25, 7.997, 20.083], [1.543, 0.943, 22.186], [9.28, 4.395, 19.631], [2.982, 0.942, 23.711], [1.478, 2.564, 17.949], [0.131, 9.695, 21.7], [5.423, 7.944, 23.657], [0.208, 9.615, 16.192], [5.529, 2.776, 15.993], [2.982, 4.447, 23.721], [4.131, 6.194, 23.29], [10.382, 6.14, 19.563], [5.382, 9.689, 21.697], [1.507, 0.516, 15.919], [7.997, 2.256, 13.371], [6.609, 4.45, 20.043], [0.138, 6.189, 21.707], [9.189, 9.826, 17.593], [0.173, 0.939, 23.66], [7.905, 9.691, 21.903], [9.196, 2.491, 15.357], [4.287, 1.344, 16.485], [2.514, 4.509, 17.732], [9.585, 6.409, 11.998], [7.544, 0.183, 13.957], [3.619, 9.539, 17.874], [0.783, 2.437, 13.715], [4.146, 10.165, 11.111], [1.674, 8.135, 16.112], [9.683, 0.22, 14.81], [0.741, 0.666, 12.879], [5.321, 3.083, 14.011], [3.812, 3.875, 15.964], [3.118, 3.466, 13.762], [7.198, 5.76, 12.744], [8.045, 6.168, 15.345], [10.089, 6.999, 14.753], [5.053, 9.73, 19.493], [6.567, 3.61, 12.432], [1.723, 5.496, 15.533], [9.186, 0.988, 19.591]]}, "structure_after_r2SCAN": {"cell_angstrom": [10.5, 10.5, 29.0], "elements": "Si O Si O O Si Si O Si O O O O Si O Si O O O O Si O Si O O Si Si Si O O O O Si O O Si O O O Si O O O Si O Si O O O O O O O Si Si O O O O O O O Si Si Si O Si O O Si O O Hf Hf Hf Hf Hf O O O Hf Hf O Hf Hf O O O O O O Hf O O O O O O Hf Hf O Hf O O O O O O Hf O O O Hf O Hf O Hf Hf O O O O O Hf O Hf O O O O O Hf Hf O Hf Hf O O O O O O O O Dy O Dy O Dy O O O O O Ce O O Dy O Ce O Dy Dy O O", "tags": "111100101001000000000101111000010101001010100010101100110001111111110011222122222111221121121212111112121112121222121121221212121221122121112122111111111111111111111", "positions_angstrom": [[7.036, 4.793, 9.099], [2.919, 1.473, 12.708], [2.896, 7.981, 12.986], [1.298, 7.882, 12.574], [0.617, 8.298, 5.771], [5.634, 7.336, 8.451], [4.029, 3.913, 10.096], [6.863, 6.361, 8.901], [8.037, 6.353, 11.38], [8.092, 10.269, 7.847], [0.619, 5.64, 5.906], [4.878, 8.093, 9.602], [3.835, 1.949, 5.28], [0.667, 4.243, 6.737], [4.625, 6.351, 7.625], [8.202, 0.136, 6.253], [4.425, 3.103, 7.522], [7.179, 9.641, 5.441], [0.771, 4.534, 8.335], [8.822, 2.155, 8.481], [4.677, 1.736, 8.36], [5.714, 4.155, 9.833], [8.435, 2.931, 7.114], [3.663, 7.609, 11.635], [5.447, 0.515, 12.994], [2.648, 6.667, 15.533], [3.969, 0.255, 12.524], [1.352, 7.004, 6.367], [7.817, 1.752, 6.13], [5.42, 7.312, 5.279], [9.778, 3.491, 6.414], [6.213, 6.051, 17.5], [3.579, 0.453, 5.924], [9.598, 4.613, 14.761], [2.006, 3.444, 6.304], [3.669, 8.715, 10.434], [9.753, 10.49, 5.772], [1.272, 7.04, 8.0], [3.921, 4.081, 11.671], [5.799, 8.831, 5.845], [2.244, 8.785, 9.69], [2.869, 7.014, 5.818], [0.876, 0.323, 10.639], [7.788, 0.97, 8.896], [6.238, 1.427, 8.684], [0.658, 9.84, 6.268], [8.098, 4.967, 10.358], [2.009, 0.063, 5.714], [1.127, 6.161, 10.463], [0.725, 9.852, 7.878], [7.967, 0.159, 10.288], [9.067, 9.692, 12.351], [3.978, 0.544, 7.502], [3.627, 3.347, 6.126], [0.61, 6.545, 11.912], [3.162, 9.53, 13.322], [5.976, 8.555, 7.438], [4.214, 4.76, 5.527], [7.401, 4.099, 7.637], [3.397, 6.914, 14.106], [7.704, 7.9, 10.881], [3.933, 2.3, 9.715], [0.24, 5.682, 14.498], [1.632, 5.734, 9.013], [8.712, 9.253, 10.849], [3.443, 6.384, 16.882], [0.845, 9.657, 9.527], [0.956, 5.382, 12.998], [4.566, 9.791, 5.363], [4.319, 6.324, 6.023], [9.975, 8.804, 9.913], [3.088, 4.991, 9.28], [6.439, 4.297, 21.708], [9.026, 2.544, 22.807], [3.776, 9.546, 22.8], [7.497, 4.286, 17.861], [9.028, 9.544, 22.804], [7.879, 0.797, 23.232], [5.03, 6.045, 21.224], [2.308, 6.046, 21.419], [1.192, 4.297, 21.711], [4.911, 6.066, 19.068], [6.055, 2.631, 17.568], [-0.237, 2.45, 18.999], [9.025, 6.043, 22.806], [5.07, 4.3, 23.183], [8.922, 7.802, 19.181], [0.936, 4.164, 19.493], [-0.18, 7.799, 23.173], [3.789, 4.348, 18.873], [8.752, 2.56, 17.366], [1.192, 7.797, 21.703], [8.651, 5.993, 17.31], [7.878, 4.297, 23.235], [6.163, 0.94, 19.509], [-0.181, 4.292, 23.181], [0.928, 6.132, 17.729], [0.847, 0.764, 19.613], [7.435, 7.845, 17.798], [2.455, 0.628, 16.85], [3.57, 1.304, 18.52], [6.441, 7.792, 21.705], [6.225, 7.722, 19.506], [2.305, 2.549, 21.423], [6.356, 9.575, 17.616], [7.358, 7.894, 15.596], [7.171, 4.06, 15.686], [-0.219, 2.539, 21.225], [4.825, 2.613, 19.196], [7.56, 6.043, 21.413], [3.617, 7.566, 19.268], [5.027, 2.555, 21.224], [6.443, 0.797, 21.705], [2.305, 9.548, 21.412], [10.048, 9.628, 19.139], [5.068, 0.798, 23.172], [7.402, 0.797, 17.735], [2.128, 7.858, 17.979], [7.879, 7.79, 23.232], [0.82, 9.549, 17.535], [7.555, 2.548, 21.418], [2.629, 7.8, 23.23], [7.061, 1.177, 15.642], [3.776, 2.548, 22.809], [0.908, 7.909, 19.607], [1.19, 0.796, 21.705], [8.952, 4.262, 19.232], [2.629, 0.795, 23.231], [1.059, 2.281, 17.341], [-0.222, 9.548, 21.219], [5.07, 7.797, 23.176], [-0.127, 9.183, 15.753], [5.254, 2.467, 15.619], [2.628, 4.3, 23.24], [3.778, 6.047, 22.809], [10.025, 6.005, 19.098], [5.028, 9.542, 21.216], [1.375, -0.067, 15.134], [7.868, 2.259, 13.159], [6.259, 4.333, 19.555], [-0.215, 6.042, 21.226], [8.871, 9.502, 17.209], [-0.181, 0.792, 23.179], [7.552, 9.544, 21.423], [9.024, 2.514, 15.114], [4.017, 0.971, 15.694], [2.149, 4.258, 17.473], [9.525, 6.584, 11.937], [7.442, 0.175, 13.665], [3.296, 9.428, 17.446], [0.654, 2.44, 13.772], [4.049, 10.178, 10.983], [1.687, 7.913, 15.803], [9.456, 0.2, 14.706], [0.726, 0.589, 13.001], [5.099, 3.295, 13.831], [3.51, 3.529, 15.83], [2.853, 3.498, 13.642], [7.119, 5.753, 12.583], [7.698, 6.039, 15.046], [10.015, 7.122, 14.743], [4.735, 9.622, 19.035], [6.4, 3.592, 12.281], [1.656, 5.337, 15.287], [8.852, 0.774, 19.158]]}, "notes_on_the_results": {"known_limit": "Where our DFT code holds a lanthanide's 4f shell in the core, it uses pslibrary's PAW files with an added f projector. That projector was set by agreement with VASP, so a repeat in VASP isn't wholly independent. "}, "run_times": ["melt and quench of 2 cells with the learned potential PET-MAD, 64 runs (165 atoms): 2,135 to 6,013 s each on 4 vCPUs (AMD EPYC, Intel Xeon).", "r²SCAN relaxation in our DFT code, 128 runs (165 atoms): 300 to 4,334 s each on 16 vCPUs (AMD EPYC, Intel Xeon).", "HSE06 single point in our DFT code, 4 runs (165 atoms): 596 to 1,143 s each on 16 vCPUs (AMD EPYC, Intel Xeon)."]}